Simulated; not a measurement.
{"formula": "Ba2Fe2O5", "space_group": "Imma", "property": "dielectric response", "method": {"name": "r²SCAN+U (U = 2.5 eV on Fe) finite displacements for the vibrations and the Born charges, by forces and Berry phases, and HSE06 perturbation theory for the electronic permittivity, at 0 K, in its magnetic order and averaged over that order's domains", "program": "dft", "known_error": "In our tests of this method on magnetic insulators in which HSE06 gave a value, most of them with a U, the electronic permittivity was typically 5% from the measured one (12 crystals, whose mean errors reached 10%), and the static one typically 7% (15, many measured at room temperature, whose mean errors reached 21%)."}, "notes": ["Perturbation theory here doesn't take r²SCAN with spin, so the electronic permittivity is HSE06's, on the same structure.", "The indices and the reflectance, at normal incidence, hold well below the gap and above the vibrations, and the polarisability is by Clausius and Mossotti's relation. A single permittivity is a mean over directions, and the single index and the reflectance follow from the mean electronic permittivity. The principal indices are listed lowest first, and the birefringence is their spread.", "Tensors have x along a and y in the plane of a and b, and a Born tensor is that of the atom at its site's listed position, with a row for each direction of the field. An element's sites are numbered in the structure's order.", "The listed frequencies are harmonic, at Γ and transverse, with each degenerate set given once. Stability away from Γ wasn't calculated.", "The remaining notes are on the crystal's structure and ground state.", "In our tests on oxides, the gap in r²SCAN with a U missed measured ones by 0.5 eV on average, and was about as often too wide as too narrow.", "r²SCAN+U can choose the wrong magnetic order, or give one to a crystal that really has none."], "caution": "The crystal's structure or ground state is in some doubt; see the notes after the results.", "values": {"static_permittivity": 27.6, "electronic_permittivity": 4.75, "ionic_permittivity": 22.8, "refractive_index": 2.18, "principal_refractive_indices": [2.151, 2.192, 2.194], "birefringence": 0.043, "reflectance_below_the_gap": 0.138, "electronic_polarisability_Å3_per_formula_unit": 17.6, "static_permittivity_tensor": [[30.1, 0, 0], [0, 25.7, 0], [0, 0, 27.0]], "electronic_permittivity_tensor": [[4.81, 0, 0], [0, 4.81, 0], [0, 0, 4.63]], "born_charges_e": [{"site": "Ba", "mean": 2.72, "tensor": [[2.76, 0, 0], [0, 2.47, 0], [0, -0.09, 2.92]]}, {"site": "Fe1", "mean": 4.38, "tensor": [[4.46, 0, 0], [0, 4.13, -0.22], [0, 0.45, 4.54]]}, {"site": "Fe2", "mean": 2.74, "tensor": [[2.57, 0, 0], [0, 3.84, 0], [0, 0, 1.81]]}, {"site": "O1", "mean": -2.05, "tensor": [[-2.88, 0, -1.05], [0, -1.58, 0], [-0.53, 0, -1.71]]}, {"site": "O2", "mean": -2.79, "tensor": [[-3.13, 0, -0.76], [0, -2.06, 0], [-0.75, 0, -3.19]]}, {"site": "O3", "mean": -2.45, "tensor": [[-1.71, 0, 0], [0, -3.61, -0.4], [0, -0.7, -2.05]]}], "infrared_active_frequencies_cm-1": [86, 104, 105, 134, 134, 149, 158, 165, 170, 170, 216, 217, 221, 282, 289, 292, 302, 326, 391, 406, 422, 558, 621, 711, 805], "permittivity_that_each_adds": [0.03, 0.13, 0.33, 3.85, 3.42, 2.33, 1.1, 0.19, 0.69, 0.0, 4.5, 4.13, 0.05, 0.0, 0.03, 0.03, 0.09, 0.95, 0.37, 0.01, 0.03, 0.12, 0.28, 0.14, 0.01], "other_optical_frequencies_cm-1": [90, 93, 96, 112, 124, 128, 150, 153, 172, 211, 235, 239, 248, 264, 278, 284, 303, 315, 331, 334, 339, 362, 443, 484, 635, 636], "highest_polar_longitudinal_frequency_cm-1": 810}, "structure": {"cell": {"a": 5.795, "b": 15.535, "c": 5.885}, "sites": [["Ba", "8h", 0, 0.1163, 0.5003], ["Fe", "4a", 0, 0, 0], ["Fe", "4e", 0, 0.25, 0.0528], ["O", "4c", 0.25, 0.25, 0.25], ["O", "8g", 0.25, 0.0078, 0.25], ["O", "8h", 0, 0.1375, 0.9451]], "relaxed_in": "r²SCAN+U (U = 2.5 eV on Fe)", "starting_structure": "a calculated one from the Materials Project"}, "ground_state": {"method": "r²SCAN+U", "program": "dft", "energy_above_hull_meV_per_atom": 22, "magnetic_order": "antiferromagnetic"}, "notes_on_the_results": {"notes": ["Of the 22.8 that the ions add to the mean permittivity, 4.50 comes from the vibration at 216 cm⁻¹ (kinetic energy 86% O), 4.13 from that at 217 cm⁻¹ (77% O and 22% Fe) and 3.85 from that at 134 cm⁻¹ (76% Fe and 21% O). The lowest vibration that adds 0.1 or more is at 104 cm⁻¹ (94% Ba), and adds 0.13. The polar vibrations' mean frequency, weighted by what each adds and taken over inverse squares, is 166 cm⁻¹.", "The lowest optical vibration's kinetic energy is 95% O, and the highest one's 95% O.", "The structure's symmetry forbids piezoelectricity.", "For comparison, the crystal was relaxed again and calculated wholly in PBEsol, with a U of 3.5 eV on Fe. Its volume there is 2.3% smaller. Its gap on the k-mesh is then 1.66 eV. That gives a mean electronic permittivity of 6.14 and a static one of 28.7, with the lowest vibration at 74 cm⁻¹. That relaxation, and any run in PBEsol with phonons or Berry phases, count in this record's times, but not in its values.", "The remaining notes are on the crystal's structure and ground state.", "The crystal's relaxation began in space group Ima2 with 18 atoms in the primitive cell, and ended within 0.03 Å of the higher symmetry of space group Imma.", "The crystal lies 22 meV per atom above another structure of this formula, one from the Materials Project in space group P2_1/c."]}, "run_times": {"this_property": ["r²SCAN+U finite-difference Γ-point phonons with their ground state (36 atoms, 32 k-points, spin-polarised): 14 min on 16 vCPUs (Intel Xeon).", "r²SCAN+U single point with Berry-phase polarisation, 30 runs (36 atoms, 50 k-points, spin-polarised): 27 to 67 s each on 16 vCPUs (AMD EPYC), summing to 27 min.", "HSE06 single point (36 atoms, 12 k-points, spin-polarised): 68 s on 16 vCPUs (AMD EPYC).", "HSE06 DFPT permittivity and Born charges with their ground state (36 atoms, 12 k-points, spin-polarised): 34 min on 32 vCPUs (Intel Xeon).", "PBEsol+U single point (36 atoms, 18 k-points, spin-polarised): 28 s on 4 vCPUs (AMD EPYC).", "PBEsol+U relaxation, 2 runs (36 atoms, spin-polarised): 30 s (18 k-points, 7 steps) and 34 s (80 k-points, 2 steps) on 16 vCPUs (AMD EPYC).", "PBEsol+U single point with band energies, 3 runs (36 atoms, 80 k-points, spin-polarised): from 50 s (bands at 13 k-points) to 85 s (bands at 48 k-points) on 16 vCPUs (AMD EPYC), summing to 3.4 min.", "PBEsol+U DFPT Γ-point phonons, permittivity and Born charges with their ground state (36 atoms, 32 k-points, further k-points of its own for the field's response, spin-polarised): 5.8 min on 16 vCPUs (AMD EPYC).", "Together these used 32 vCPU-hours."]}}